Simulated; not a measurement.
{"formula": "InTe2", "space_group": "C2/m", "property": "band gap", "method": {"name": "HSE06, without phonons or spin–orbit coupling, but for the values that name the coupling", "program": "dft"}, "notes": ["The change that spin–orbit coupling makes to the gap is from HSE06 made self-consistent with it.", "Coordinates of k are in the reciprocal axes of the conventional cell."], "caution": "Some of these results are doubtful; see the notes after them.", "values": {"band_gap_eV": 0.09, "gap_type": "direct", "valence_top_at": "zone-boundary point k = (1, 0, 0)", "conduction_bottom_at": "zone-boundary point k = (1, 0, 0)", "least_direct_gap_eV": 0.09, "band_gap_with_spin_orbit_eV": 0.11, "least_direct_gap_with_spin_orbit_eV": 0.11}, "structure": {"cell": {"a": 7.838, "b": 4.217, "c": 11.866, "beta": 94.67}, "sites": [["In", "4i", 0.0116, 0, 0.2472], ["Te", "4i", 0.3199, 0, 0.874], ["Te", "4i", 0.3913, 0, 0.4034]], "relaxed_in": "r²SCAN+rVV10", "starting_structure": "a calculated one from the Alexandria database"}, "ground_state": {"method": "r²SCAN+rVV10", "program": "dft", "energy_above_hull_meV_per_atom": 81, "band_gap_eV": 0.0, "band_gap_with_spin_orbit_eV": 0.0, "magnetic_order": "none"}, "notes_on_the_results": {"notes": ["In so narrow a gap the coupling may have inverted the bands, which this calculation doesn't check.", "The remaining notes are on the crystal's structure and ground state.", "The ground state's bands, in r²SCAN+rVV10, touch or overlap only slightly, and that functional can close a real gap."], "on_the_method": {"known_error": "In our tests on 27 semiconductors to which it gave under 1 eV, HSE06 missed the measured gap by 0.2 eV on average."}}, "run_times": {"this_property": ["HSE06 single point with band energies, 10 runs (6 atoms): from 18 s (50 k-points, bands at 5 k-points) to 37 s (98 k-points, bands at 6 k-points) on 16 vCPUs (AMD EPYC), summing to 4.3 min.", "HSE06+SOC single point with band energies, 6 runs (6 atoms, 50 k-points): from 1.8 min (bands at 2 k-points) to 3.0 min (bands at 11 k-points) on 16 vCPUs (AMD EPYC), summing to 15 min.", "Together these used 5.2 vCPU-hours."]}}